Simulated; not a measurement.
{"formula": "C15H16BrNO5", "space_group": "P-1", "property": "point defect", "of": {"defect": "C vacancy", "site": ["C", "2i", 0.256, 0.9984, 0.2231]}, "method": {"name": "r²SCAN+rVV10 supercell at one k-point, searched from several starting structures in PBEsol, corrected for its size, and set against HSE06's band edges", "program": "VASP 6.6.1, with our DFT code for the band edges and the permittivity, and pydefect 0.10.1 for the correction"}, "notes": ["Only the nearest neighbours are listed, so longer bonds may be left out.", "The remaining notes are on the crystal's structure and ground state.", "In a crystal of molecules, the gap in r²SCAN+rVV10 was typically 35 to 45% narrower than by G₀W₀ in our tests."], "caution": "Some of these results are doubtful; see the notes after them.", "values": {"stable_charges": null, "transition_levels": null, "formation_energy_with_fermi_level_at_valence_band_top_eV": null, "formation_energy_with_fermi_level_in_mid_gap_eV": null}, "structure": {"cell": {"a": 8.185, "b": 10.471, "c": 10.331, "alpha": 96.78, "beta": 114.97, "gamma": 104.92}, "sites": [["C", "2i", 0.0183, 0.282, 0.2055], ["C", "2i", 0.045, 0.7761, 0.0641], ["C", "2i", 0.0745, 0.8128, 0.9483], ["C", "2i", 0.1139, 0.7896, 0.5632], ["C", "2i", 0.1364, 0.8687, 0.2022], ["C", "2i", 0.1255, 0.6699, 0.7655], ["C", "2i", 0.1944, 0.4023, 0.236], ["C", "2i", 0.179, 0.7026, 0.6632], ["C", "2i", 0.2015, 0.5786, 0.8513], ["C", "2i", 0.197, 0.944, 0.9733], ["C", "2i", 0.256, 0.9984, 0.2231], ["C", "2i", 0.2882, 0.0383, 0.11], ["C", "2i", 0.3502, 0.5268, 0.8322], ["C", "2i", 0.3586, 0.1882, 0.786], ["C", "2i", 0.4129, 0.3276, 0.7598], ["H", "2i", 0.023, 0.8398, 0.5841], ["H", "2i", 0.034, 0.7262, 0.4491], ["H", "2i", 0.0705, 0.2228, 0.284], ["H", "2i", 0.048, 0.3247, 0.9502], ["H", "2i", 0.1142, 0.8389, 0.2919], ["H", "2i", 0.1668, 0.4596, 0.1531], ["H", "2i", 0.2383, 0.8665, 0.5695], ["H", "2i", 0.2125, 0.1246, 0.7037], ["H", "2i", 0.2206, 0.9738, 0.8838], ["H", "2i", 0.281, 0.6605, 0.6496], ["H", "2i", 0.3145, 0.3677, 0.2514], ["H", "2i", 0.3698, 0.1977, 0.896], ["H", "2i", 0.3798, 0.1408, 0.1269], ["H", "2i", 0.3967, 0.3228, 0.649], ["H", "2i", 0.4569, 0.1375, 0.7787], ["H", "2i", 0.442, 0.608, 0.1589], ["O", "2i", 0.1583, 0.5445, 0.945], ["O", "2i", 0.2514, 0.6166, 0.3738], ["O", "2i", 0.3048, 0.4616, 0.491], ["O", "2i", 0.2803, 0.3935, 0.7715], ["O", "2i", 0.5141, 0.6018, 0.8796], ["N", "2i", 0.2566, 0.5015, 0.3781], ["Br", "2i", 0.3798, 0.1268, 0.4112]], "relaxed_in": "r²SCAN+rVV10", "starting_structure": "a measured one from the Crystallography Open Database"}, "ground_state": {"method": "r²SCAN+rVV10", "program": "our DFT code", "energy_above_hull_meV_per_atom": 335, "magnetic_order": "none"}, "notes_on_the_results": {"notes": ["Charges from +2 to −2 were calculated, in a supercell of 152 atoms whose images lie 10.3 Å apart. There, at one mean-value k-point, away from Γ, VASP relaxed 18 defect structures with PBEsol, and then, with r²SCAN+rVV10, the best at each charge that the defect held. A relaxation stops, often at its first step in the second functional, once it is predicted to gain under 4 meV more in the first or 8 meV in the second, and that gain is counted. One that runs out of steps may have up to 50 meV left. The size correction (after Kumagai and Oba) uses a static permittivity of 2.8 to 3.4 by axis. Of two sites it is on the one that is lowest at a charge of 0, by 0.09 eV in PBEsol. Its other charges were started only there, and on another site its levels may differ. Of the 15 sites that C has, only three were calculated.", "The band edges are HSE06's, by our DFT code, 3.5 eV apart. Aligned by the mean electrostatic potential, HSE06's valence-band top lies 0.43 eV below r²SCAN+rVV10's, and its conduction-band bottom 0.61 eV above r²SCAN+rVV10's, whose gap is 2.49 eV with the supercell's settings. Unless it is said below, a deep level stays put while those edges move, so its depth changes by that edge's shift.", "The defect's levels aren't settled, since at a charge of +2 the whole cell rearranged. Started from the same rearrangement, the perfect supercell gains nothing that matters in PBEsol, so the rearrangement is the defect's own, and reaches too far for this cell.", "The study goes on without counting those runs of the defect, so none of the numbers below is settled. That leaves no calculated state at a charge of +2, though one there may be stable. It may lie far lower, so any formation energy below may be far too high, and any charge beyond those that were calculated is a guess. As the Fermi level rises through the gap, the defect's charge goes from 0 to −1. (0/−1) lies 2.93 eV above the valence-band top and 0.60 eV below the conduction-band bottom.", "At a charge of 0, one H atom nearby moves 1.8 Å, and then has 1 C at 1.10 Å, while one other H atom moves 1.0 Å, and 3 atoms have between them formed 1 C–C bond of 1.49 Å and 1 Br–C bond of 1.99 Å. At a charge of −1, with one unpaired electron and 73% of the atoms' spin on three C, its 2 nearest C (at first 1.39 Å away) move about 0.2 Å inwards, and two C have formed a bond of 1.48 Å.", "Formation energy, not settled: 0.91 eV with the Fermi level in mid-gap (0.91 eV at the valence-band top and 0.31 eV at the conduction-band bottom), with a chemical potential, counted from the element at 0 K, of 0.00 eV for C, in equilibrium with elemental C and solid CH₄ from the Materials Project. By these energies the crystal can't form from Br₂, H₂, N₂ and O₂ at 1000 K and 1 bar (−1.08 eV for Br, −0.71 eV for H, −1.03 eV for N and −1.10 eV for O), so, of the growths that its competing phases allow, the one that needs the least of those gases is taken, whether or not it is the best. These energies put the crystal 335 meV per atom above its competing phases of other formulas, so it is taken as level with them, which narrows the chemical potentials' range or fixes them.", "At a charge of −1 the defect can capture a hole from the valence-band top, which frees 2.93 eV. Its luminescence isn't settled, since its levels aren't, so these numbers are only for information. The atoms then rearrange, by 19.4 amu^½ Å in mass-weighted distance, and give 1.83 eV to phonons, so the emission peaks at 1.10 eV. Of that relaxation, 0.07 eV is the correction for the cell's size, mostly for the ions' polarisation beyond it. The motion and its forces are only those within the cell. An atom moves by 1.5 Å or more, so that distance is too long if a like site lies nearer. By the forces that set off that motion, the phonons' mean energy is 33 meV, and so the Huang–Rhys factor is 56. That makes the band 0.58 eV wide at half its height in the cold, and 0.77 eV at 300 K. The two states' parabolas cross 0.17 eV up, which is the classical barrier to capture without light. Any error in HSE06's gap passes into these energies.", "At a charge of +2 at least one starting structure didn't settle, or rearranged the whole cell, and is left out. It didn't settle on every site, so a lower one may have been missed.", "The remaining notes are on the crystal's structure and ground state.", "Its volume ends 9% smaller than in the measured structure from which it began. The calculation leaves out thermal and zero-point expansion."], "on_the_method": {"known_error": "This sort of defect wasn't checked systematically, but donors' levels deeper than 0.1 eV were 0.4 eV from measured ones on average, and anion vacancies' 0.6 eV; formation energies were 0.5 eV off for Schottky and Frenkel pairs, nearly all in halides, and a like calculation of neutral oxygen vacancies was 0.8 eV off."}}, "run_times": {"this_property": ["Our DFT code, r²SCAN single point, 2 runs (76 atoms): 12 s (12 k-points) and 37 s (60 k-points) on 16 vCPUs (Intel Xeon).", "Our DFT code, r²SCAN single point with band energies, 3 runs (76 atoms): from 16 s (36 k-points, bands at 4 k-points) to 54 s (12 k-points, bands at 70 k-points) on 16 vCPUs (Intel Xeon), summing to 1.7 min.", "Our DFT code, HSE06 single point with band energies (76 atoms, 12 k-points, bands at 1 k-point): 4.5 min on 32 vCPUs (Intel Xeon).", "Our DFT code, r²SCAN DFPT Γ-point phonons, permittivity and Born charges with their ground state (76 atoms, 24 k-points, further k-points of its own for the field's response): 7.0 min on 16 vCPUs (Intel Xeon).", "pydefect, finite-size charge corrections, 20 runs: 2 to 3 s each on 4 vCPUs, summing to 41 s.", "Its runs, timed or not, include those on the perfect crystal, and any on an element, but not those behind its hull of competing phases."]}}